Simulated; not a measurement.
{"formula": "Ti3Ni2Pd2As4", "space_group": "Pm", "property": "electric field gradients and quadrupole couplings", "method": {"name": "r²SCAN", "program": "our DFT code", "known_error": "In our tests on 74 crystals, 83 quadrupole couplings of various elements lay typically 10% from the measured ones, and within 25% four times in five, though small ones can be far off."}, "notes": ["The gradients are for atoms at rest. Vzz is the tensor's principal value of largest size. A coupling is the size of eQVzz/h, for the isotope's tabulated quadrupole moment Q (Stone, IAEA, INDC(NDS)-0833, 2021). A site's number counts its element's sites in the structure's order."], "caution": "Some of these results are doubtful; see the notes after them.", "structure": {"cell": {"a": 6.272, "b": 3.721, "c": 7.379, "beta": 91.67}, "sites": [["Ti", "1a", 0, 0, 0], ["Ti", "1a", 0.4968, 0, 0.118], ["Ti", "1b", 0.5725, 0.5, 0.4925], ["Ni", "1b", 0.1824, 0.5, 0.2461], ["Ni", "1b", 0.6674, 0.5, 0.8666], ["Pd", "1a", 0.3982, 0, 0.7414], ["Pd", "1a", 0.8904, 0, 0.3821], ["As", "1a", 0.2907, 0, 0.4165], ["As", "1a", 0.8032, 0, 0.7027], ["As", "1b", 0.2736, 0.5, 0.9383], ["As", "1b", 0.785, 0.5, 0.1718]], "relaxed_in": "r²SCAN", "starting_structure": "a calculated one from the Open Quantum Materials Database"}, "values": {"sites": {"Ti1": {"Vzz_1e21_V_per_m2": -1.61, "asymmetry": 0.1, "isotope": "49Ti", "quadrupole_coupling_size_MHz": 9.63, "highest_NQR_line_MHz": 2.06}, "Ti2": {"Vzz_1e21_V_per_m2": -1.24, "asymmetry": 0.43, "isotope": "49Ti", "quadrupole_coupling_size_MHz": 7.41, "highest_NQR_line_MHz": 1.56}, "Ti3": {"Vzz_1e21_V_per_m2": 2.24, "asymmetry": 0.74, "isotope": "49Ti", "quadrupole_coupling_size_MHz": 13.4, "highest_NQR_line_MHz": 2.7}, "Ni1": {"Vzz_1e21_V_per_m2": 0.83, "asymmetry": 0.47, "isotope": "61Ni", "quadrupole_coupling_size_MHz": 3.24, "highest_NQR_line_MHz": 1.68}, "Ni2": {"Vzz_1e21_V_per_m2": 3.16, "asymmetry": 0.13, "isotope": "61Ni", "quadrupole_coupling_size_MHz": 12.4, "highest_NQR_line_MHz": 6.21}, "Pd1": {"Vzz_1e21_V_per_m2": null}, "Pd2": {"Vzz_1e21_V_per_m2": null}, "As1": {"Vzz_1e21_V_per_m2": 3.25, "asymmetry": 0.78, "Vzz_axis": "along a (towards a neighbouring Pd)", "isotope": "75As", "quadrupole_coupling_size_MHz": 24.5, "highest_NQR_line_MHz": 13.4}, "As2": {"Vzz_1e21_V_per_m2": -11.8, "asymmetry": 0.87, "Vzz_axis": "towards a neighbouring Ti", "isotope": "75As", "quadrupole_coupling_size_MHz": 89.0, "highest_NQR_line_MHz": 49.8}, "As3": {"Vzz_1e21_V_per_m2": 8.4, "asymmetry": 0.03, "Vzz_axis": "towards a neighbouring Ni", "isotope": "75As", "quadrupole_coupling_size_MHz": 63.1, "highest_NQR_line_MHz": 31.6}, "As4": {"Vzz_1e21_V_per_m2": 5.02, "asymmetry": 0.03, "Vzz_axis": "at 18° to its shortest bond (to Ni)", "isotope": "75As", "quadrupole_coupling_size_MHz": 37.8, "highest_NQR_line_MHz": 18.9}}}, "ground_state": {"method": "r²SCAN", "program": "our DFT code", "energy_above_hull_meV_per_atom": 13, "magnetic_order": "none"}, "notes_on_the_results": {"notes": ["In 10²¹ V/m², Vzz comes out as −3.53 (asymmetry 0.28) at Pd1 and −4.75 (asymmetry 0.55) at Pd2. That isn't given as a value, since it's what is left of large parts that cancel, on which our codes have disagreed.", "By Löwdin's projections, As2's p orbital along the axis of Vzz holds 1.35 electrons, and the two across it 1.23 each on average; As3's p orbital along the axis of Vzz holds 1.26 electrons, and the two across it 1.33 each on average; As4's p orbital along the axis of Vzz holds 1.31 electrons, and the two across it 1.33 each on average. These counts move charge from anions to cations, so they compare only between sites with like neighbours, and to about 0.03 electron. In our tests an imbalance of under 0.2 electron followed the gradient poorly.", "The gradient at Ni1 and Ni2 is less sure than the known error says. In our repeats of gradients over 0.3 × 10²¹ V/m² that passed our other checks, our DFT code's and VASP's sizes differed by over a quarter at 17 of 48 sites of Ni and 12 of 44 of Ir, against 4% of all others.", "At Ti1, Ti2, Ti3, Ni1 and Ni2, a coarser mesh of k-points may change the gradient by up to a quarter, or by 0.04 × 10²¹ V/m² where it is small.", "Where the asymmetry is near 1, Vzz's sign and axis say little.", "The remaining notes are on the crystal's structure and ground state.", "The crystal lies 13 meV per atom above another structure of this formula, one from OQMD in space group Pm too but with its atoms arranged differently."]}, "run_times": {"this_property": ["Our DFT code, r²SCAN single point with electric field gradients, 2 runs (11 atoms): 37 s (512 k-points) and 85 s (1,080 k-points) on 16 vCPUs (Intel Xeon).", "Our DFT code, r²SCAN single point (11 atoms, 512 k-points): 49 s on 16 vCPUs (Intel Xeon).", "Together these used 46 vCPU-minutes."]}}